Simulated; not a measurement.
{"film": "amorphous In–Ga–Zn oxide (In:Ga:Zn = 1:3:6)", "defect": "one added H", "method": "Plane-wave PAW DFT in VASP 6.6.1, with the potentials In_d, Ga_d_GW, Zn, O and H, at 450 eV, in a periodic amorphous cell of about 72 metal atoms, made self-consistent at the one k-point (¼, ¼, ¼). Each run begins with a rough one in PBEsol, which in a charged cell gives a BRMIX warning, as it starts from neutral atoms. Every run is a single point at a structure that r²SCAN relaxed in our DFT code, in a cell that a learned potential had quenched. A defect's structure is a minimum from a search about one site. It needn't be the lowest there, nor its charge the stable one. The cell has one defect for about 100 O, and a uniform background cancels any charge. Its O are matched to the perfect film's by the least movement, which also names any vacant site, and a distance from the defect is from the nearest of that site and its H. r²SCAN and LAK are meta-GGAs, and HSE06 is a screened hybrid. A shift is a core electron's binding energy, as XPS sees it, less its element's mean in the perfect cell. An initial-state shift has no hole, and is that of the depth of r²SCAN's 1s level, for the metals too. A shift with the hole comes from the cost in total energy of taking an electron from one atom's O 1s, In 3d, Ga 2p or Zn 2p shell and out of the cell, while the valence electrons relax, without spin, and the atoms and the other core electrons are held. That cost less the 1s level's depth is set against its mean over eight O, or two atoms of that metal, drawn at random from the perfect cell, and the difference is added to the initial-state shift. A defect's cell is aligned with the perfect one on the levels of the half of the atoms that lie furthest from the defect. The atoms described are any hydroxyl's O, the nearest metal to any H on metal and, where electrons are trapped, the nearby metal or pair of metals whose spheres gain most s electrons in r²SCAN. Beside an H, those must also match the metals that hold the electrons in our DFT code. If that leaves no O or no metal, the most changed one is added, which is that within 4 Å whose 1s level the defect moves most, up or down. In, Ga and Zn count as bonded to O within 2.65, 2.35 and 2.5 Å, and to H within 2.45, 2.2 and 2.25, and H to O within 1.3.", "film's_making": "The film is modelled by 8 cubic, periodic and stoichiometric cells of 154 atoms, with no surface and no hydrogen of their own. A learned potential cooled each from a melt, at 10 K/ps from 1,900 to 700 K, at no pressure. r²SCAN relaxed the cells to zero pressure, though a cube keeps a shear stress of about 1 GPa, and aged them: it put a vacancy (neutral, and +2) or a proton at each O, or a hydride beside each metal atom, relaxed, undid that and relaxed again, and kept any form that was over 0.04 eV lower with no O–O or metal–metal bond. A wider search can still find lower ones. A sputtered or ALD film isn't made so, and its structure may differ.", "known_errors": "An initial-state shift can have the wrong sign beside a defect: in our first 450 or so defects, r²SCAN's hole added 0.4 to 1.0 eV at a hydroxyl, and took 0.3 to 1.0 eV from a metal with trapped electrons, 0.2 ± 0.1 from a hydride's metal and 0.1 ± 0.2 from an O beside a vacancy. Beside a charged defect that was alone, with no free carriers, the shifts would be roughly 0.2 eV higher for each positive charge and lower for each negative one, which can be 100% of them, and that isn't added. The few drawn atoms leave the zero of the shifts with a hole unsure by about 0.04 eV, or 8% of a shift of 0.5 eV. In five defects' cells, a cutoff of 600 eV or four k-points moved r²SCAN's shifts by at most 0.01 eV, or 2% of their mean size. Between gases, such shifts were within about 5% of those of PySCF with all electrons, though each metal had only two or three gases. No larger cell was tried, and no second code has repeated a film.", "lab_check": "Against hydroxyls' measured O 1s shifts in eight crystalline hydroxides and oxyhydroxides, r²SCAN's were 14% (0.16 eV) off on average, mostly too small, which passes our bar of 25%. LAK's and HSE06's were 12% off. In amorphous InGaZnO₄, ZnGa₂O₄ and ZnAl₂O₄, seven separations of O 1s from a metal's line, less the same in that metal's own oxide, were 92% (0.23 eV) off in r²SCAN, which misses that bar, though the sources themselves scatter by 0.1 to 0.3 eV. The shifts of metal–metal bonds in GaSe and InSe had the right sign and were 33% too small, but are too few for a test. No shift at a vacancy or a hydride was checked.", "series": "XPS shifts: added H atoms in amorphous In–Ga–Zn oxide (In:Ga:Zn = 1:3:6)", "cell": {"name": "cell 6, site 124", "atoms_with_no_defect": "In7 Ga21 Zn42 O84", "side_Å": 12.43, "film's_density_g/cm³": 5.44}, "charge": "−1", "hydrogen_is": "H on metal", "atoms_within_4_Å_of_the_defect_or_described_below,_by_their_numbers_in_this_cell,_xyz_in_Å": "H 154: 0.00 0.00 0.00; Zn 40: 0.13 -1.30 0.97; Zn 59: -1.28 -0.38 -1.26; Ga 7: 1.16 1.34 1.81; O 148: -2.33 -1.09 0.37; O 116: 1.61 -0.42 2.05; O 109: 0.02 -1.38 -2.35; O 117: -1.40 1.56 -1.75; O 124: -0.34 2.36 1.50; O 114: 2.19 1.91 0.35; Zn 61: -1.30 2.77 -0.22; O 137: 0.55 -3.03 0.24; O 149: -0.70 -0.20 3.13; Zn 50: 0.33 2.18 -2.43; Zn 68: 3.04 0.82 -1.02; Zn 51: -2.43 -0.70 2.24; Ga 25: 0.55 -2.98 -1.63; O 108: 1.92 1.09 -2.68; O 142: 0.28 3.67 -1.16; Zn 54: 1.21 -0.54 -3.62; O 144: 0.50 -2.69 2.79; O 113: -3.38 -0.31 -2.02; Zn 63: 3.43 -0.93 1.76", "about_this_form": ["This form came from a search for H on metal, which usually isn't the lowest at this charge: in r²SCAN a hydroxyl beside a metal–metal bond is often lower."], "atoms": [{"line": "O 1s of atom 148", "is": "the most changed O within 4 Å", "neighbours_(and_how_many_O_each_metal_has)": "Ga at 1.84 Å (4 O), Zn at 1.91 Å (4 O), Zn at 2.07 Å (4 O)", "from_the_defect_Å": 2.6, "in_the_perfect_film": "Ga at 1.94 Å (4 O), Zn at 1.98 Å (4 O), Zn at 2.10 Å (5 O), Zn at 2.10 Å (4 O)", "moved_from_there_Å": 0.31, "initial-state_shift_in_r²SCAN_eV": -0.39, "of_which_the_change_from_the_perfect_film_eV": -0.84, "shift_with_the_hole_eV": {"r²SCAN": -0.46, "LAK": -0.47, "HSE06": -0.47}}, {"line": "Zn 2p of atom 40", "is": "the nearest metal to an H on metal", "neighbours": "O at 1.93, 2.03 and 2.32 Å; H at 1.62 Å; nearest metal Zn at 2.79 Å", "from_the_defect_Å": 1.62, "in_the_perfect_film": "O at 1.93, 1.97, 2.10, 2.14 and 2.41 Å; nearest metal Zn at 2.72 Å", "moved_from_there_Å": 0.42, "initial-state_shift_in_r²SCAN_eV": 0.57, "of_which_the_change_from_the_perfect_film_eV": 0.3, "shift_with_the_hole_eV": {"r²SCAN": 0.3, "LAK": 0.32, "HSE06": 0.27}}], "other_atoms_within_4_Å": {"columns": "the atom (and its neighbours), its distance from the defect in Å, its initial-state shift in r²SCAN, and the change in that from the perfect film, in eV", "rows": ["Zn 59 (4 O and 1 H, was 4 O) 1.83 -0.09 -0.31", "Ga 7 (4 O) 2.53 -0.14 0.46", "O 116 (Ga2Zn2, was GaZn2) 2.64 -0.10 0.33", "O 109 (GaZn2) 2.72 -0.54 -0.38", "O 117 (Zn4) 2.74 -0.06 -0.12", "O 124 (GaZn2) 2.81 -0.39 0.16", "O 114 (Ga2Zn) 2.93 -0.15 0.25", "Zn 61 (4 O) 3.07 0.07 0.13", "O 137 (Ga2Zn, was Ga2Zn2) 3.09 -0.09 -0.12", "O 149 (GaZn2, was GaZn3) 3.21 -0.58 -0.30", "Zn 50 (4 O) 3.29 -0.02 0.02", "Zn 68 (4 O) 3.31 -0.02 0.18", "Zn 51 (4 O) 3.38 -0.12 -0.41", "Ga 25 (4 O) 3.44 -0.38 -0.09", "O 108 (Zn4) 3.48 0.26 0.07", "O 142 (GaZn3) 3.86 0.05 0.02", "Zn 54 (4 O) 3.86 -0.11 -0.09", "O 144 (InGa2Zn) 3.91 -0.33 -0.31", "O 113 (GaZn3) 3.94 -0.40 -0.50", "Zn 63 (4 O) 3.96 -0.13 -0.01"]}, "initial-state_shifts_in_r²SCAN_of_the_cell's_84_O": {"mean_change_from_the_perfect_film_of_the_12_within_4_Å_eV": -0.15, "greatest_eV": {"here": 0.82, "at_the_same_sites_in_the_perfect_film": 1.05}, "number_over_+0.8_eV": {"here": 1, "at_the_same_sites_in_the_perfect_film": 3}}, "rough_addition_to_the_shifts_beside_the_defect_if_it_were_alone,_with_no_background_or_free_carriers,_as_a_point_charge_in_the_film's_calculated_static_permittivity_eV": -0.23, "mean_seconds_for_one_hole_on_16_vCPUs,_with_the_last_two_starting_from_r²SCAN's_orbitals": {"the start in PBEsol": 225, "r²SCAN": 294, "LAK": 401, "HSE06": 2744}, "run_times": ["r²SCAN ground state, with core levels and field gradients, in VASP, 2 runs (154 to 155 atoms): 434 to 628 s each on 16 vCPUs (Intel Xeon).", "single points with a core hole in r²SCAN, then LAK, then HSE06, in VASP, 2 runs (155 atoms): 3,412 to 3,917 s each on 16 vCPUs (AMD EPYC, Intel Xeon).", "LAK ground state, with core levels and field gradients, in VASP (155 atoms): 541 s on 16 vCPUs (Intel Xeon).", "HSE06 ground state, with core levels and field gradients, in VASP (155 atoms): 1,956 s on 16 vCPUs (AMD EPYC)."]}